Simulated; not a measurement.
{"formula": "VO(SO4)", "space_group": "P4/n", "property": "lattice thermal conductivity", "of": {"temperature_K": 300}, "method": {"name": "the phonons' Boltzmann equation with three-phonon, four-phonon and isotope scattering but none by spins, and wave-like tunnelling between branches, on forces from r²SCAN+U+rVV10", "program": "The DFT code, phono3py 4.13 and FourPhonon 1.3, with our own scripts for the force constants", "known_error": "In our test of r²SCAN near 300 K on 44 crystals that are bonded in three dimensions, it lay typically 13% above single crystals' measured values and 50% above polycrystals', and one in ten was off by a factor of 2. None of those was a metal or a magnet, or held hydrogen."}, "notes": ["The crystal is taken as perfectly ordered, and any mixing of its elements on one kind of site, as in a solid solution, would usually lower the conductivity, and greatly if their masses differ widely.", "The conductivity is a mean over directions, for the perfect lattice as it is at 0 K, whether or not that survives to this temperature.", "The force constants were fitted to the forces in 100 randomly displaced supercells, with Born charges found by perturbation theory with PBEsol+U, on the crystal as relaxed in that, with a U of 2.4 eV on V.", "The forces are those of the ferromagnetic state that was calculated, at 0 K. Heat that the spins carry is left out, and so is their scattering of phonons. That scattering would lower the lattice's part, above all where the spins are disordered. In our test at 300 K, MnF₂, MnO and MnTe, and NiO and Fe₂O₃ with a U, came out at 0.7 to 1.4 times their measured conductivities, but Cr₂O₃ at 3.4 times.", "The strongest bonds set the cubic forces' share, which says little of a loosely held atom.", "The carriers' medians are weighted by the heat that each mode carries, and that of the free path needn't be the product of the other two. These medians follow whichever modes still carry the heat, so more scattering can raise them.", "The carriers' speed along a direction is only its part that way, and the figures that name no direction are of the mean.", "Branches are counted from the lowest at each wavevector.", "The phonons' mesh has 539 wavevectors, and a listed mode's share of the heat is that of all its equivalent wavevectors together. The modes nearest Γ also stand for the longer waves that the mesh misses, so their shares, and those of the lowest frequencies, depend on the mesh.", "Tunnelling between branches is in the conductivity, and is left out of the shares of the heat and of the medians.", "The grains' walls are taken to scatter every phonon. The values by axis within one grain have the bulk crystal's tunnelling.", "An element's sites are numbered in the order in which the structure lists them.", "The heat capacity and the diffusivity too are the vibrations' alone.", "Wavevectors q are in the reciprocal axes of the conventional cell.", "The remaining notes are on the crystal's structure and ground state.", "A real form can lie above another if it is made at high pressure or temperature. DFT can also misrank two forms, as r²SCAN puts rutile above anatase, and hcp Co above bcc.", "r²SCAN+U+rVV10 can choose the wrong magnetic order, or give one to a crystal that really has none.", "A U can give moments to a compound with one d electron that really has none, as it does the metal SrVO₃, and VO₂, whose ions really pair."], "caution": "The crystal's structure or ground state is in some doubt; see the notes after the results.", "values": {"conductivity_W_per_m_K": 14, "conductivity_by_axis_W_per_m_K": {"a": 18, "b": 18, "c": 5.5}, "isotopically_pure_conductivity_W_per_m_K": 14, "conductivity_in_100_nm_grains_W_per_m_K": 9.3, "conductivity_by_axis_within_one_100_nm_grain_W_per_m_K": {"a": 12, "b": 12, "c": 4.0}, "frequency_below_which_heat_is_carried_in_100_nm_grains_cm-1": {"50%": 119, "90%": 323}, "percent_of_heat_by_the_lowest_three_branches_in_100_nm_grains": 58, "lattice_thermal_diffusivity_mm2_per_s": 5.7, "isochoric_heat_capacity_MJ_per_m3_K": 2.38, "heat_carriers": {"median_free_path_nm": 35, "median_speed_km_per_s": 3.4, "median_lifetime_ps": 8.6, "percent_of_heat_capacity_that_carries_half_the_heat": 2.3}, "heat_carriers_along_the_best_direction": {"median_speed_km_per_s": 2.9, "median_lifetime_ps": 8.7, "percent_of_heat_capacity_that_carries_half_the_heat": 1.3}, "heat_carriers_along_the_worst_direction": {"median_speed_km_per_s": 2.0, "median_lifetime_ps": 6.8, "percent_of_heat_capacity_that_carries_half_the_heat": 1.4}, "frequency_below_which_heat_is_carried_cm-1": {"50%": 98, "90%": 228}, "percent_of_heat_by_frequency_cm-1": {"0 to 50": 14, "50 to 100": 37, "100 to 150": 26, "150 to 200": 11, "200 to 250": 4, "250 to 300": 0, "300 to 350": 3, "350 to 400": 1, "over 400": 4}, "percent_of_heat_by_branch": {"1": 21, "2": 28, "3": 19, "4": 5, "5": 4, "6": 2, "7 to 42": 20}, "modes_that_carry_the_most_heat": [{"branch": 2, "at": "q = (1/7, 0, 0)", "equivalent_wavevectors": 4, "frequency_cm-1": 29, "speed_km_per_s": 3.8, "lifetime_ps": 120, "percent_of_heat": 4.6}, {"branch": 3, "at": "q = (1/7, 0, 1/11)", "equivalent_wavevectors": 8, "frequency_cm-1": 69, "speed_km_per_s": 7.3, "lifetime_ps": 13, "percent_of_heat": 3.2}, {"branch": 1, "at": "q = (1/7, 0, 1/11)", "equivalent_wavevectors": 8, "frequency_cm-1": 38, "speed_km_per_s": 3.5, "lifetime_ps": 48, "percent_of_heat": 2.9}, {"branch": 3, "at": "q = (1/7, 0, 0)", "equivalent_wavevectors": 4, "frequency_cm-1": 64, "speed_km_per_s": 8.0, "lifetime_ps": 16, "percent_of_heat": 2.8}, {"branch": 1, "at": "q = (1/7, 0, 0)", "equivalent_wavevectors": 4, "frequency_cm-1": 26, "speed_km_per_s": 3.4, "lifetime_ps": 65, "percent_of_heat": 2.1}, {"branch": 3, "at": "q = (1/7, 1/7, 1/11)", "equivalent_wavevectors": 8, "frequency_cm-1": 80, "speed_km_per_s": 6.2, "lifetime_ps": 12, "percent_of_heat": 2.0}, {"branch": 2, "at": "q = (1/7, 1/7, 1/11)", "equivalent_wavevectors": 8, "frequency_cm-1": 69, "speed_km_per_s": 5.4, "lifetime_ps": 16, "percent_of_heat": 2.0}, {"branch": 3, "at": "q = (1/7, 1/7, 0)", "equivalent_wavevectors": 4, "frequency_cm-1": 75, "speed_km_per_s": 6.6, "lifetime_ps": 14, "percent_of_heat": 1.6}], "heat_capacity_weighted_anharmonic_linewidth_percent_of_frequency": 0.98, "cubic_forces_at_classical_thermal_displacements_percent_of_harmonic": 13, "four_phonon_percent_of_heat_carrying_phonons_scattering": 14, "tunnelling_percent_of_conductivity": 2}, "structure": {"origin_choice": 2, "cell": {"a": 6.233, "c": 3.955}, "sites": [["V", "2c", 0.25, 0.25, 0.1258], ["S", "2a", 0.25, 0.75, 0], ["O", "2c", 0.25, 0.25, 0.7216], ["O", "8g", 0.0626, 0.7042, 0.7832]], "relaxed_in": "r²SCAN+U+rVV10 (U = 1 eV on V)", "starting_structure": "a measured one from the Crystallography Open Database"}, "ground_state": {"method": "r²SCAN+U+rVV10", "program": "dft", "energy_above_hull_meV_per_atom": 11, "magnetic_order": "ferromagnetic", "kind_of_order_is_decided_in_this_method": false}, "notes_on_the_results": {"notes": ["The conductivity would be 19% higher without four-phonon scattering, and unchanged in the relaxation-time approximation.", "Our own correction for the longest sound waves, which phono3py's mesh samples poorly, gives 10% of the conductivity.", "By the fitted force constants, the lowest optical mode at Γ is 133 cm⁻¹, moving the atoms mostly perpendicular to c, with 54% of its kinetic energy on O (28% on O1 and 26% on O2), 36% on V and 10% on S; and the lowest mode of the waves that double the cell, at Z, is 78 cm⁻¹, moving the atoms mostly perpendicular to c, with 49% of its kinetic energy on O (49% on O2), 27% on V and 24% on S.", "A separate calculation of its harmonic spectrum, by frozen waves, found no imaginary mode at its own wavevectors.", "The remaining notes are on the crystal's structure and ground state.", "The crystal lies 11 meV per atom above another structure of this formula, a measured one (COD 1557985) in space group Pnma.", "The magnetic order is undecided, since the lowest states are too close to rank with confidence.", "The gap depends on the order: in r²SCAN+U+rVV10 and on the same k-points, another state, with opposed spins and no net moment, has a gap that is 0.32 eV wider."]}, "run_times": {"this_property": ["Drawing of randomly displaced supercells: 2 s on 4 vCPUs (Intel Xeon).", "r²SCAN+U+rVV10 single point, 104 runs (spin-polarised): from 17 s (42 atoms, 15 k-points) to 78 s (70 atoms, 3×3×3 k-mesh) on 16 vCPUs, summing to 56 min.", "PBEsol+U single point, 5 runs (14 atoms, spin-polarised): from 4 s (45 k-points, light settings) to 10 s (216 k-points) on 4 vCPUs (AMD EPYC), summing to 29 s.", "PBEsol+U search for the lowest filling of the orbitals, 2 runs (14 atoms, 16 k-points, spin-polarised, light settings): 2 to 3 s each on 4 vCPUs (AMD EPYC).", "PBEsol+U relaxation (14 atoms, 54 k-points, spin-polarised, 8 steps): 10 s on 4 vCPUs (AMD EPYC).", "PBEsol+U single point with band energies (14 atoms, 216 k-points, bands at 67 k-points, spin-polarised): 7 s on 16 vCPUs (AMD EPYC).", "PBEsol+U single point with band energies, 2 runs (14 atoms, 216 k-points, spin-polarised): 9 s (bands at 13 k-points) and 12 s (bands at 19 k-points) on 4 vCPUs (AMD EPYC).", "PBEsol+U DFPT permittivity and Born charges with their ground state (14 atoms, 90 k-points, 360-point k-mesh for the field's response in a reduced basis, 896-point k-mesh for the sum of the electric susceptibility, spin-polarised): 1.8 min on 16 vCPUs (AMD EPYC).", "phono3py and FourPhonon, phonon Boltzmann transport with three-phonon scattering and randomly sampled four-phonon processes, after a fit of force constants to given forces (14 atoms, 539 three-phonon q-points): 4.3 min on 16 vCPUs (AMD EPYC).", "Together these used 17 vCPU-hours."]}}